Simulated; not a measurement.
{"formula": "Pb5Ge3O11", "space_group": "P3", "property": "relaxed structure and ground state", "method": {"name": "PBE+D3", "program": "dft", "in_general": "The crystal is relaxed with density functional theory in a plane-wave PAW code, using PBE+D3, with spin. That is PBE, a GGA functional, with the D3(BJ) correction for dispersion forces. DFT starts from a learned potential's guess (PET-MAD or PET-OMat) where that lies near the starting structure, and from the starting structure too where the guess goes far. A few collinear magnetic orders are tried wherever a moment survives, and the relaxation keeps the starting symmetry unless such an order lowers it. All this is at 0 K, for perfectly ordered crystals, without zero-point energy, spin–orbit coupling or a Hubbard U.", "caveats": ["Spin–orbit coupling, which is left out, may narrow this gap. In our tests on 186 insulators with lead, pooled over methods from PBE and r²SCAN to hybrids and G₀W₀, it took 0.3 eV off the gap in the median, and up to 1.4."]}, "structure": {"cell": {"a": 10.344, "c": 10.785}, "sites": [["Pb", "1a", 0, 0, 0], ["Pb", "1a", 0, 0, 0.3266], ["Pb", "1a", 0, 0, 0.6514], ["Pb", "1b", "1/3", "2/3", 0.325], ["Pb", "1b", "1/3", "2/3", 0.6636], ["Pb", "1b", "1/3", "2/3", 0.9895], ["Pb", "3d", 0.3937, 0.0626, 0.5086], ["Pb", "3d", 0.4054, 0.0754, 0.1461], ["Pb", "3d", 0.4106, 0.3345, 0.8392], ["Ge", "3d", 0.0549, 0.712, 0.1716], ["Ge", "3d", 0.0515, 0.325, 0.8307], ["Ge", "3d", 0.059, 0.7054, 0.475], ["O", "3d", 0.0196, 0.6159, 0.3218], ["O", "3d", 0.0789, 0.8358, 0.8583], ["O", "3d", 0.1531, 0.5228, 0.8275], ["O", "3d", 0.1777, 0.4302, 0.1607], ["O", "3d", 0.1751, 0.161, 0.489], ["O", "3d", 0.1894, 0.1473, 0.1633], ["O", "3d", 0.1952, 0.4543, 0.4808], ["O", "3d", 0.2947, 0.053, 0.6941], ["O", "3d", 0.3517, 0.0907, 0.9463], ["O", "3d", 0.4343, 0.4208, 0.0618], ["O", "3d", 0.4396, 0.4241, 0.5851]], "relaxed_in": "PBE+D3", "starting_structure": "a measured one from the Crystallography Open Database", "before_relaxation": {"space_group": "P3", "cell": {"a": 10.229, "c": 10.663}, "sites": [["Pb", "1a", 0, 0, 0], ["Pb", "1a", 0, 0, 0.3237], ["Pb", "1a", 0, 0, 0.6526], ["Pb", "1b", "1/3", "2/3", 0.3255], ["Pb", "1b", "1/3", "2/3", 0.6631], ["Pb", "1b", "1/3", "2/3", 0.9866], ["Pb", "3d", 0.3967, 0.0619, 0.5056], ["Pb", "3d", 0.4098, 0.0801, 0.1395], ["Pb", "3d", 0.4155, 0.3394, 0.8396], ["Ge", "3d", 0.0526, 0.715, 0.1665], ["Ge", "3d", 0.0536, 0.3258, 0.8255], ["Ge", "3d", 0.0627, 0.7098, 0.4707], ["O", "3d", 0.0218, 0.6218, 0.3171], ["O", "3d", 0.0808, 0.8297, 0.8602], ["O", "3d", 0.1507, 0.5223, 0.8276], ["O", "3d", 0.1659, 0.4175, 0.1643], ["O", "3d", 0.1685, 0.1623, 0.491], ["O", "3d", 0.1873, 0.1429, 0.1617], ["O", "3d", 0.1933, 0.4562, 0.4816], ["O", "3d", 0.2938, 0.0454, 0.6898], ["O", "3d", 0.3482, 0.0913, 0.9431], ["O", "3d", 0.425, 0.4213, 0.0585], ["O", "3d", 0.4408, 0.4292, 0.5841]]}}, "values": {"volume_Å3_per_atom": 17.53, "density_g_per_cm3": 7.13, "formation_energy_eV_per_atom": -1.45, "band_gap_eV": 2.45, "least_direct_gap_eV": 2.51, "magnetic_order": "none"}, "measured": ["Measured at 298 K: a = 10.229 Å and c = 10.663 Å (Baikie et al., Acta Crystallographica B, 2010; COD 2104666). The relaxed volume is 3.4% larger. In the measured cell, the relaxed fractional coordinates put every atom within 0.14 Å of its measured place."], "notes_on_the_results": {"notes": ["Relaxed Pb₅Ge₃O₁₁: space group P3, 57 atoms in the primitive cell, 17.53 Å³ per atom, 7.13 g/cm³", "Neighbours: Pb1 has 6 O (3 at 2.51 and 3 at 2.70 Å). Pb2 has 6 O (3 at 2.47 and 3 at 2.51 Å) [PbO₆ trigonal prism]. Pb3 and Pb6 have 6 O (3 at 2.44 to 2.47 and 3 at 2.84 to 2.85 Å) [more O from 3.15 Å]. Pb4 has 9 O (3 at 2.56, 3 at 2.79 and 3 at 3.02 Å). Pb5 has 6 O (3 at 2.46 and 3 at 2.76 Å). Pb7 has 4 O (3 at 2.23 to 2.33 and 1 at 2.91 Å) [PbO₃ trigonal pyramid; 1 more O at 3.31 Å]. Pb8 has 4 O (3 at 2.25 to 2.37 and 1 at 2.69 Å) [PbO₄, all to one side, with angles of 77 to 161°; 1 more O at 3.22 Å]. Pb9 has 6 O (1 at 2.24 and 5 at 2.53 to 2.98 Å) [1 more O at 3.52 Å]. Ge1, Ge2 and Ge3 have 4 O at 1.75 to 1.84 Å [GeO₄ tetrahedron, angles 102 to 116°]. O1 has 2 Ge at 1.84 Å (126° apart) and 1 Pb at 3.02 Å. O2, O9 and O11 have 1 Ge at 1.76 to 1.78 Å and 2 Pb (1 at 2.24 to 2.32 and 1 at 2.55 to 2.86 Å). O3 and O5 have 1 Ge at 1.75 to 1.77 Å and 3 Pb (2 at 2.44 to 2.47 and 1 at 2.78 to 2.91 Å). O4 and O8 have 1 Ge at 1.77 to 1.78 Å and 3 Pb (1 at 2.23 to 2.29 and 2 at 2.79 to 2.98 Å). O6 and O7 have 1 Ge at 1.76 to 1.79 Å and 3 Pb at 2.33 to 2.76 Å. O10 has 1 Ge at 1.77 Å and 2 Pb at 2.37 and 2.53 Å. The shortest Ge–Ge distance is 3.27 Å, Pb–Ge 3.44 Å and Pb–Pb 3.50 Å.", "Formation energy: −1.450 eV per atom, from fcc Pb (space group Fm-3m), Ge (space group Fd-3m) and O₂ molecules.", "Magnetism: no moments survive from a start with parallel spins.", "Band gap (PBE+D3): 2.45 eV, indirect, from A to L. The least direct gap is 2.51 eV, at a point near k = (0.17, 0, 0). Spin–orbit coupling, which is left out, may narrow this gap. In our tests on 186 insulators with lead, pooled over methods from PBE and r²SCAN to hybrids and G₀W₀, it took 0.3 eV off the gap in the median, and up to 1.4. Here k is in the reciprocal axes of the conventional cell."]}, "run_times": {"this_calculation": ["The learned potential PET-MAD, first guess at the structure, which DFT may not use (57 atoms): 19 s on 4 vCPUs (Intel Xeon).", "PBE+D3 single point, 2 runs (57 atoms): 19 s (12 k-points, spin-polarised) and 25 s (4×4×4 k-mesh) on 16 vCPUs (AMD EPYC).", "PBE+D3 relaxation (57 atoms, 12 k-points, 10 steps): 26 s on 16 vCPUs (AMD EPYC).", "PBE+D3 single point with band energies, 2 runs (57 atoms, 12 k-points): 25 s (bands at 14 k-points) and 51 s (bands at 36 k-points) on 16 vCPUs.", "s-dftd3, D3 dispersion energies at several volumes (57 atoms): 1 s on 4 vCPUs (Intel Xeon).", "Together these used 40 vCPU-minutes."]}}